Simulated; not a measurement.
{"formula": "Hf2FeCoIr2In2", "space_group": "P-4m2", "property": "magnetocrystalline anisotropy and orbital moments", "method": {"name": "r²SCAN with spin–orbit coupling, by second variation with a local stand-in for r²SCAN's exchange–correlation kernel in the spins' response", "program": "dft", "known_error": "On 20 ferromagnetic metals in our tests, given their measured structures and orders, it had the measured easy direction for 15 and the anisotropy constant within a factor of two for 10, but another order can reverse its sign."}, "notes": ["In the calculated order, spins are opposed in all of the Co–Fe pairs at 4.52 Å and in none of the Co–Co pairs at 4.54 Å. The real crystal's pattern can be another.", "Orbital moments are means over a site's atoms, within atomic spheres, in second variation, and positive where parallel to the atom's spin.", "The finest k-mesh has 1,024 points, with 147 empty bands and a smearing of 0.1 eV.", "The anisotropy is for 0 K, and includes the dipolar energy. We haven't tested the orbital moments against measurements.", "An element's sites are numbered as they come in the structure.", "The remaining notes are on the crystal's structure and ground state.", "r²SCAN puts the magnetic metals Cr, Fe and Co too low in energy beside many of their compounds, so one that has been made can seem unstable, most of all where that element is among its competing phases.", "r²SCAN can give a metal moments that are too large, or that the real one lacks, and can choose the wrong order."], "caution": "Some of these results are doubtful; see the notes after them.", "values": {"anisotropy_constant_MJ_per_m3": -3.62, "anisotropy_energy_meV_per_magnetic_atom": -1.5, "easy_plane_at_right_angles_to": "c", "direction_is_clear_of_the_k_point_error": true, "spin_magnetisation_T": 0.06, "orbital_moments_μB": {"spins along c": {"Hf": -0.005, "Fe": 0.084, "Co": 0.053, "Ir1": 0.04, "Ir2": 0.026}, "spins along [110]": {"Hf": -0.006, "Fe": 0.078, "Co": 0.054, "Ir1": 0.018, "Ir2": 0.0}}}, "structure": {"cell": {"a": 4.544, "c": 6.361}, "sites": [["Hf", "2g", 0, 0.5, 0.251], ["Fe", "1a", 0, 0, 0], ["Co", "1c", 0.5, 0.5, 0.5], ["Ir", "1b", 0.5, 0.5, 0], ["Ir", "1d", 0, 0, 0.5], ["In", "2g", 0, 0.5, 0.7491]], "relaxed_in": "r²SCAN", "starting_structure": "a calculated one from the Open Quantum Materials Database"}, "ground_state": {"method": "r²SCAN", "program": "dft", "energy_above_hull_meV_per_atom": 105, "magnetic_order": "ferrimagnetic"}, "notes_on_the_results": {"notes": ["Spin–orbit coupling is added to the collinear state by second variation. In r²SCAN the spin moments within atomic spheres are Hf −0.06, Fe 2.48, Co −1.60, Ir1 0.13, Ir2 −0.12 μB. The magnetic atoms are taken to be those of Fe and Co.", "The spins lie in the plane at right angles to c. Along c they cost 1.48 meV per magnetic atom more, so K = −3.62 MJ/m³, to within about 0.20 from the k-points and their smearing. Within the plane, [110] is easier than [1 −1 0] by 0.24 meV per magnetic atom. The order has less symmetry than the crystal, and these directions are for one of its domains.", "In meV per magnetic atom, the energy along [110] less that along c is made of −1.46 from spin–orbit coupling in second variation and −0.02 from the dipolar fields of every atom's moment (without a sample's shape). Half the change in each element's spin–orbit energy is Hf −0.25, Fe +0.01, Co −0.02, Ir −1.22, In +0.17. That splits what two elements cause together equally between them, and would add up to the first part if second order were exact.", "The anisotropy field 2|K|/M would be 155.0 T, but no field, magnetic hardness or energy product is given as a value where μ₀M is under 0.2 T.", "The DFT code's own check of how the spins respond is poor here, so second variation may be far off a self-consistent result.", "The remaining notes are on the crystal's structure and ground state.", "A distortion to a lower symmetry strains the crystal by up to 0.7%, which is averaged out in the structure that is given."]}, "run_times": {"this_property": ["r²SCAN single point with force-theorem magnetic anisotropy, 2 runs (16 atoms, 128 k-points, spin-polarised): 3.6 min and 15 min (1,024-point k-mesh for the non-self-consistent bands) on 16 vCPUs (Intel Xeon).", "pymatgen, Ewald sums of magnetic dipoles: 1 s on 4 vCPUs (Intel Xeon).", "Together these used 4.9 vCPU-hours."]}}